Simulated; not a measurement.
{"formula": "Ca2MnRuO6", "space_group": "P2_1/c", "property": "magnetic ground state among collinear orders", "method": {"name": "r²SCAN+U (U = 1.7 eV on Mn)", "program": "dft", "known_error": "On oxides and halides with a U in our tests, it told rightly whether a magnet has a net moment or is an antiferromagnet in 158 of 184, missed measured ordered moments by 0.3 μB on average, and gave an order to 10 of 11 that really have none. Its competing phases and elements may have used any of our builds. Put on one zero, their energies agreed within 0.13 meV per atom in nine of ten, but about one magnetic run in fifty ended in another state."}, "notes": ["The moments are spins alone, and a site's is that within a sphere whose radius is about 0.4 of its atom's shortest bond. That holds only a third to three quarters of a 4d or 5d ion's spin.", "A label such as O1 counts that element's sites, in the structure's order.", "The polarisation is averaged over about 0.1 eV."], "caution": "Some of these results are doubtful; see the notes after them.", "structure": {"cell": {"a": 5.358, "b": 5.511, "c": 9.216, "beta": 125.27}, "sites": [["Ca", "4e", 0.2623, 0.0531, 0.75], ["Mn", "2a", 0, 0, 0], ["Ru", "2d", 0.5, 0, 0.5], ["O", "4e", 0.1585, 0.0251, 0.2469], ["O", "4e", 0.254, 0.7038, 0.0467], ["O", "4e", 0.3455, 0.2088, 0.0464]], "relaxed_in": "r²SCAN+U (U = 1.7 eV on Mn)", "starting_structure": "a calculated one from the Materials Project"}, "values": {"magnetic_order": "ferrimagnetic", "kind_of_order_is_decided_in_this_method": true, "net_moment_μB_per_formula_unit": 1.0, "magnetisation_T": 0.1, "site_moments_μB": {"Mn": 3.18, "Ru": -1.36, "O1": -0.11, "O2": -0.14, "O3": -0.13}, "spin_polarisation_at_fermi_level_percent": 100, "whole_band_gap_of_the_insulating_spin_eV": 2.09, "list_of_orders": [{"order": "the ground state's order (spins opposed in all of the Mn–Ru pairs at 3.72 Å, all at 3.90 Å and none of the Mn–Mn pairs at 5.44 Å)", "energy_meV_per_magnetic_atom": -101}, {"order": "spins opposed in half of the Mn–Ru pairs at 3.72 Å, all at 3.90 Å and none of the Mn–Mn pairs at 5.44 Å", "energy_meV_per_magnetic_atom": -91}, {"order": "spins opposed in none of the Mn–Ru pairs at 3.72 Å, all at 3.90 Å and none of the Mn–Mn pairs at 5.44 Å", "energy_meV_per_magnetic_atom": -90}, {"order": "parallel spins", "energy_meV_per_magnetic_atom": 0}]}, "ground_state": {"method": "r²SCAN+U", "program": "dft", "energy_above_hull_meV_per_atom": 0}, "notes_on_the_results": {"notes": ["By their coarse meshes of k-points, the list's energies can be several meV off.", "Spins are opposed in all of the Mn–Ru pairs at 3.76 Å and in all at 3.84 Å. The pairs that O bridges at over 140° are Mn–O–Ru at 3.76 Å (151°) and 3.84 Å (151°), all opposed.", "This is the lowest state found from 19 collinear starts. The list's distances and energies, per Mn or Ru atom, are from rougher runs with fewer k-points, on the structure relaxed from parallel spins. With the two compared states relaxed and with the full k-points, this state lies 125 meV per Mn or Ru atom below parallel spins. The list leaves out further states, from −75 up.", "The electrons with a U may settle in several states, and this is the lowest that a search found in this cell.", "It is a half-metal, with its gap in the minority spin.", "The crystal comes out as a metal with its U, which suits insulators: a U favours moments, and an order of charges or orbitals that would open a gap can be missed.", "The ground state leaves out spin–orbit coupling, which is strong on Ru, and can change or remove the moments, and with them the order and any gap."]}}